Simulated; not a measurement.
{"property": "binding of a point defect to a dislocation", "host": "SiC", "host_structure": "zinc-blende", "dislocation": "perfect screw dislocation", "burgers_vector": "1/2⟨110⟩, 3.08 Å long", "line": "⟨110⟩", "form": "glide set, reconstructed with a double period, which in r²SCAN lies 0.05 eV/Å above the lowest form found", "defect": "Sc in place of Si", "series": ["Substitutes for Si, and its vacancy, at the perfect screw dislocation (glide set) in 3C-SiC, by defect", "Sc in place of Si at the dislocations of 3C-SiC, by dislocation"], "definition": "The defect's energy in the perfect crystal less that at its best place found at the core, each over the same cell without it, so that a positive value means attraction. The defect is defined by the atoms added and removed, and may take any shape. The main value has the Fermi level at the middle of each method's own gap, and on each side the charge that HSE06 makes stable there, among those found. The cores' own bands keep their filling.", "cell": "A periodic cell of 576 atoms, 12.3 Å long along the line, has two straight dislocations of opposite sign. Each lies 15 Å from the nearest other, and the cell was strained to cancel its mean stress, except along the line. They were begun undissociated, and the cell is too small for widely split partials. One dislocation takes the defect.", "method": "Plane-wave PAW DFT in our DFT code, at 0 K, with no vibrations or spin–orbit coupling. Every run has a cutoff of 330 eV (the middle of its fade, and below the program's default for many elements) and Gaussian smearing of 0.01 eV. r²SCAN relaxed the structures, at its own lattice. The values in HSE06 and a dielectric-dependent r²SCAN hybrid (15.3% exact exchange, which is 1/ε∞ in r²SCAN) are single points on those. Each supercell's energy follows our DFT code's search for lower electronic states, magnetic ones included. The reference is a perfect supercell of 576 atoms with the same length along the line. Forces are under 0.02 eV/Å, at the k-point (¼, ¼, ¼). Charged cells have Kumagai and Oba's correction, with r²SCAN's static permittivity (a mean of 9.8), and the two cells are aligned by the potential at the atoms farthest from the cores. A charge counts only where our own test finds its carriers bound to the defect, and not spread through the cell or along a core. A carrier that only a hybrid's own relaxation would trap is missed.", "search": "At the core the learned potential PET-MAD made 62 relaxations, from unlike sites and from random leaps. At each charge of the main search another learned potential relaxed 41 starts. DFT relaxed 23 structures: the lowest of those and some sites picked for their strain or bonding, and at other charges its own lowest and some with a bond opened. The perfect crystal was searched likewise, with 3 in DFT.", "known_errors": "This kind of calculation missed its small check against measurements. In Si, r²SCAN binds neutral O 44% and neutral B 90% more strongly than measured, and neutral Au 53% more weakly, though measurements average over sites. A weaker check of sites, mostly against images of nitride alloys, passed with 9 of 10: in eight cases in GaN, AlN and diamond (four from one experiment) r²SCAN puts the solute on the observed side of the core, as its size alone would, and in GaN it picks the dislocation that gathers more Al, but not the one that gathers more Mg. Binding energies in other hosts, and the charge levels, are unchecked. In 15 repeats, a cell with 1.8 times the atoms changed r²SCAN's binding by 0.025 eV (3%) on average, and by up to 0.08 eV (20%) for a charged dopant in GaAs. In 5, a longer line changed it by 0.016 eV (1%) on average. In 29 random cases, two searches from different seeds, one twice as wide and neither with exchanges of atoms, gave main values within 0.05 eV in 25. For a vacancy and an interstitial in SiC they differed by 0.6 and 0.7 eV (19 and 66%). In 6 cases the energy at some charge differed by over 0.1 eV, so the other charges and the levels are less sure. On 67 bindings in 14 semiconductors, r²SCAN in VASP differed by 0.024 eV (2%) on average, and at most by 0.18 eV (43%), for Cu in InP. That leaves out five in which VASP ended in another spin state, and those in which it gave no value. In 58 tests of r²SCAN, PBEsol and RPBE on small cells, these settings gave forces within 0.5% of those at 600 eV with the default cores.", "charge": {"at_the_core": 0, "in_the_perfect_crystal": -1}, "binding_energy_eV": {"r²SCAN": 1.82, "HSE06": 1.87, "dielectric-dependent r²SCAN hybrid": 1.9}, "agreement": "All find attraction. They span 0.08 eV, or 4% of their mean size.", "by_charge": {"+3": {"r²SCAN at the core": "leaves holes in a band", "r²SCAN in the perfect crystal": "not calculated"}, "+1": {"r²SCAN at the core": "4 C at 2.07–2.37 Å, 0.0 μB, but not stable while the clean core is neutral, so the core itself may hold these carriers", "r²SCAN in the perfect crystal": "leaves holes in a band"}, "0": {"r²SCAN at the core": "4 C at 2.08–2.34 Å, 1.0 μB", "r²SCAN in the perfect crystal": "4 C at 2.10–2.16 Å, 1.0 μB", "binding_eV": {"r²SCAN": 2.37, "HSE06": 2.42}}, "−1": {"r²SCAN at the core": "4 C at 2.12–2.22 Å, 0.0 μB", "r²SCAN in the perfect crystal": "4 C at 2.10–2.11 Å, 0.0 μB", "binding_eV": {"r²SCAN": 1.65, "HSE06": 1.66}}}, "charge_levels": {"about": "Transitions between the charges that count, in eV above the perfect crystal's valence edge, so with no shallow, hydrogen-like ones. HSE06 has only the charges that r²SCAN makes stable, or nearly so, in or near its gap, at the core or in the crystal. The core's are given only within the window in which the clean core stays neutral, as judged by the clean array's bands and by opening a bond to trap two carriers.", "r²SCAN": {"crystal's_gap": 1.72, "in_the_perfect_crystal": {"0/−1": 0.31}, "window": [0.28, 1.72], "at_the_core": {"0/−1": 1.03}, "binding_eV_with_the_Fermi_level_at_the_window's_ends": [2.37, 1.65]}, "HSE06": {"crystal's_gap": 2.23, "in_the_perfect_crystal": {"0/−1": 0.57}, "window": [0.49, 2.23], "at_the_core": {"0/−1": 1.33}, "binding_eV_with_the_Fermi_level_at_the_window's_ends": [2.42, 1.66]}}, "by_place": {"about": "r²SCAN's binding at each unlike place that it relaxed, with the charge −1 there and in the perfect crystal.", "columns": ["x from the core's middle (Å)", "y", "the clean site's volume (% over the crystal's)", "nearest atoms", "binding (eV)"], "rows": [[2.0, 0.4, 9.0, "4 C at 2.12–2.22 Å", 1.65], [0.3, -2.0, 9.2, "4 C at 2.12–2.23 Å", 1.62], [1.0, 2.9, 2.7, "4 C at 2.08–2.21 Å", 1.36], [-2.4, -1.9, 3.8, "4 C at 2.10–2.21 Å", 1.35], [-3.4, 0.6, -2.3, "4 C at 2.10–2.16 Å", 0.43], [7.5, -7.1, 0.3, "4 C at 2.11 Å", 0.04, "between the dislocations"], [-0.8, 0.4, 18.1, "3 C at 2.03–2.13 Å", -0.08]]}, "structures_in_r²SCAN": {"about": "Of the main states. Atoms are given in Å from the guest, with z along the line, and at the core y normal to {111}. The crystal's nearest neighbours are 1.89 Å apart. A Löwdin charge depends on its basis, and suits only a comparison of the two places.", "clean_core": {"period_ang": 6.16, "in_6.16_ang_of_line": {"rings_of_3_4_5_or_7_atoms": {"5": 4, "7": 8}, "atoms_without_their_four_usual_neighbours": {"C bonded to 1 C and 3 Si": 2, "Si bonded to 3 C and 1 Si": 2}}, "shortest_and_longest_bonds_ang": {"Si–C": [1.82, 2.04], "C–C": [1.68, 1.68], "Si–Si": [2.52, 2.52]}, "least_and_greatest_bond_angle_deg": [89, 128]}, "at_the_core": {"ang_from_the_core's_middle": 1.9, "clean_site's_Voronoi_volume_percent_over_the_crystal's": 9.0, "clean_site's_neighbours": {"C": 4}, "electron's_potential_energy_at_the_clean_site_over_the_far_atoms'_eV": -0.34, "nearest_atoms": "4 C at 2.08–2.34 Å", "ang_off_its_site": 0.27, "host_atoms_that_moved_over_0.3_bonds": 0, "Lowdin_charge_e": 1.04, "moment_added_to_the_cell_muB": 1.0, "guest's_Hirshfeld_moment_muB": 0.08, "atoms": ["Sc 0.00 0.00 0.00", "C 1.18 -0.57 1.62", "C 0.07 2.11 0.55", "C 1.21 -0.69 -1.69", "C -1.73 -0.77 -1.37", "Si -2.75 0.25 -0.18", "Si -0.84 2.64 -0.92", "Si 1.19 -2.41 1.20", "Si 0.25 0.03 -3.04", "Si -1.53 -2.54 -0.78", "C -0.63 -2.93 0.92", "Si 0.30 0.10 3.15", "Si 1.86 2.61 0.37", "C 0.10 1.92 -2.61", "Si 2.87 0.05 -1.52", "Si 2.89 0.10 1.58", "C -1.48 -0.70 -2.87", "Si 1.20 -2.51 -1.91"]}, "in_the_perfect_crystal": {"nearest_atoms": "4 C at 2.10–2.11 Å", "ang_off_its_site": 0.01, "host_atoms_that_moved_over_0.3_bonds": 0, "Lowdin_charge_e": 1.04, "moment_added_to_the_cell_muB": 0.0, "charge_correction_eV": 0.08, "atoms": ["Sc 0.00 0.00 0.00", "C 1.00 -0.71 1.71", "C 1.00 -0.71 -1.71", "C 0.00 2.11 0.00", "C -1.98 -0.71 0.00", "Si 0.02 -0.02 3.10", "Si 0.02 -0.02 -3.10", "Si -2.70 -0.02 1.54", "Si -0.88 2.55 1.54", "Si -2.70 -0.02 -1.54", "Si -0.88 2.55 -1.54", "Si 1.78 2.55 0.00", "Si -1.81 -2.53 0.00", "Si 2.69 -0.02 1.57", "Si 2.69 -0.02 -1.57", "Si 0.91 -2.53 1.57", "Si 0.91 -2.53 -1.57"]}}, "run_times": ["r²SCAN relaxation of the host alone in the dipole's cell, with a search for lower electronic states, in our DFT code (576 atoms): 334 s on 16 vCPUs (AMD EPYC).", "a search of a defect's sites and shapes, with the learned potential PET-MAD, 2 runs (576 atoms): 283 to 447 s each on 16 vCPUs (AMD EPYC, Intel Xeon).", "r²SCAN relaxation of the defect in the dipole's cell, with a search for lower electronic states, in our DFT code, 23 runs (576 atoms): 22 to 91 s each on one H100.", "relaxations with a learned potential, and not DFT, 7 runs (576 atoms): 5 to 13 s each on one shared H100.", "HSE06 single point of the defect in the dipole's cell, with a search for lower electronic states, in our DFT code, 3 runs (576 atoms): 32 to 41 s each on one H100.", "HSE06 single point of the host alone in the dipole's cell, with a search for lower electronic states, in our DFT code (576 atoms): 31 s on one H100.", "r²SCAN relaxation of carriers that the clean core traps, in the dipole's cell, with a search for lower electronic states, in our DFT code, 4 runs (576 atoms): 308 to 1,838 s each on 16 vCPUs (AMD EPYC).", "HSE06 single point of carriers that the clean core traps, in the dipole's cell, with a search for lower electronic states, in our DFT code (576 atoms): 28 s on one H200.", "HSE06 single point of carriers that the clean core traps, in the dipole's cell, with a search for lower electronic states, in our DFT code (576 atoms): 31 s on one H100.", "dielectric-dependent r²SCAN hybrid single point of the defect in the dipole's cell, with a search for lower electronic states, in our DFT code (576 atoms): 43 s on one H100.", "dielectric-dependent r²SCAN hybrid single point of the host alone in the dipole's cell, with a search for lower electronic states, in our DFT code (576 atoms): 40 s on one H200.", "r²SCAN relaxation of the host alone in the perfect supercell, with a search for lower electronic states, in our DFT code (576 atoms): 245 s on 16 vCPUs (AMD EPYC).", "r²SCAN relaxation of the defect in the perfect supercell, with a search for lower electronic states, in our DFT code, 3 runs (576 atoms): 21 to 105 s each on one H100.", "HSE06 single point of the defect in the perfect supercell, with a search for lower electronic states, in our DFT code, 2 runs (576 atoms): 31 to 34 s each on one H100.", "HSE06 single point of the host alone in the perfect supercell, with a search for lower electronic states, in our DFT code (576 atoms): 29 s on one H200.", "dielectric-dependent r²SCAN hybrid single point of the defect in the perfect supercell, with a search for lower electronic states, in our DFT code (576 atoms): 42 s on one H100.", "dielectric-dependent r²SCAN hybrid single point of the host alone in the perfect supercell, with a search for lower electronic states, in our DFT code (576 atoms): 36 s on one H200."]}